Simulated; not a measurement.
{"film": "amorphous Ga–Zn oxide (Ga:Zn = 1:2)", "defect": "one added H", "method": "Plane-wave PAW DFT in VASP 6.6.1, with the potentials In_d, Ga_d_GW, Zn, O and H, at 450 eV, in a periodic amorphous cell of about 72 metal atoms, made self-consistent at the one k-point (¼, ¼, ¼). Each run begins with a rough one in PBEsol, which in a charged cell gives a BRMIX warning, as it starts from neutral atoms. Every run is a single point at a structure that r²SCAN relaxed in our DFT code, in a cell that a learned potential had quenched. A defect's structure is a minimum from a search about one site. It needn't be the lowest there, nor its charge the stable one. The cell has one defect for about 100 O, and a uniform background cancels any charge. Its O are matched to the perfect film's by the least movement, which also names any vacant site, and a distance from the defect is from the nearest of that site and its H. r²SCAN and LAK are meta-GGAs, and HSE06 is a screened hybrid. A shift is a core electron's binding energy, as XPS sees it, less its element's mean in the perfect cell. An initial-state shift has no hole, and is that of the depth of r²SCAN's 1s level, for the metals too. A shift with the hole comes from the cost in total energy of taking an electron from one atom's O 1s, In 3d, Ga 2p or Zn 2p shell and out of the cell, while the valence electrons relax, without spin, and the atoms and the other core electrons are held. That cost less the 1s level's depth is set against its mean over eight O, or two atoms of that metal, drawn at random from the perfect cell, and the difference is added to the initial-state shift. A defect's cell is aligned with the perfect one on the levels of the half of the atoms that lie furthest from the defect. The atoms described are any hydroxyl's O, the nearest metal to any H on metal and, where electrons are trapped, the nearby metal or pair of metals whose spheres gain most s electrons in r²SCAN. Beside an H, those must also match the metals that hold the electrons in our DFT code. If that leaves no O or no metal, the most changed one is added, which is that within 4 Å whose 1s level the defect moves most, up or down. In, Ga and Zn count as bonded to O within 2.65, 2.35 and 2.5 Å, and to H within 2.45, 2.2 and 2.25, and H to O within 1.3.", "film's_making": "The film is modelled by 7 cubic, periodic and stoichiometric cells of 156 atoms, with no surface and no hydrogen of their own. A learned potential cooled each from a melt, at 30 K/ps from 1,900 to 700 K, at no pressure. Most compositions were cooled more slowly, but those like this one then tend to crystallise. 1 more of this film's cells was dropped for beginning to crystallise. r²SCAN relaxed the cells to zero pressure, though a cube keeps a shear stress of about 1 GPa, and aged them: it put a vacancy (neutral, and +2) or a proton at each O, or a hydride beside each metal atom, relaxed, undid that and relaxed again, and kept any form that was over 0.04 eV lower with no O–O or metal–metal bond. A wider search can still find lower ones. A sputtered or ALD film isn't made so, and its structure may differ.", "known_errors": "An initial-state shift can have the wrong sign beside a defect: in our first 450 or so defects, r²SCAN's hole added 0.4 to 1.0 eV at a hydroxyl, and took 0.3 to 1.0 eV from a metal with trapped electrons, 0.2 ± 0.1 from a hydride's metal and 0.1 ± 0.2 from an O beside a vacancy. Beside a charged defect that was alone, with no free carriers, the shifts would be roughly 0.2 eV higher for each positive charge and lower for each negative one, which can be 100% of them, and that isn't added. The few drawn atoms leave the zero of the shifts with a hole unsure by about 0.04 eV, or 8% of a shift of 0.5 eV. In five defects' cells, a cutoff of 600 eV or four k-points moved r²SCAN's shifts by at most 0.01 eV, or 2% of their mean size. Between gases, such shifts were within about 5% of those of PySCF with all electrons, though each metal had only two or three gases. No larger cell was tried, and no second code has repeated a film.", "lab_check": "Against hydroxyls' measured O 1s shifts in eight crystalline hydroxides and oxyhydroxides, r²SCAN's were 14% (0.16 eV) off on average, mostly too small, which passes our bar of 25%. LAK's and HSE06's were 12% off. In amorphous InGaZnO₄, ZnGa₂O₄ and ZnAl₂O₄, seven separations of O 1s from a metal's line, less the same in that metal's own oxide, were 92% (0.23 eV) off in r²SCAN, which misses that bar, though the sources themselves scatter by 0.1 to 0.3 eV. The shifts of metal–metal bonds in GaSe and InSe had the right sign and were 33% too small, but are too few for a test. No shift at a vacancy or a hydride was checked.", "series": "XPS shifts: added H atoms in amorphous Ga–Zn oxide (Ga:Zn = 1:2)", "cell": {"name": "cell 1, site 108", "atoms_with_no_defect": "Ga24 Zn48 O84", "side_Å": 12.56, "film's_density_g/cm³": 5.14}, "charge": "−1", "hydrogen_is": "a hydroxyl", "atoms_within_4_Å_of_the_defect_or_described_below,_by_their_numbers_in_this_cell,_xyz_in_Å": "H 156: 0.00 0.00 0.00; O 143: 0.33 -0.85 -0.33; O 100: -0.80 2.11 -0.44; Zn 52: -1.41 -1.29 -1.39; Ga 19: 0.95 2.26 0.35; Zn 71: 2.04 -0.38 -1.38; Zn 26: 0.31 -2.22 1.11; O 87: 2.09 1.47 -0.86; O 135: 0.63 1.73 2.06; O 111: -2.07 0.84 1.82; O 113: -1.00 0.23 -2.75; O 98: -0.21 -1.22 2.72; Ga 2: -0.59 0.60 2.88; Zn 24: -2.26 1.32 -1.60; O 108: -2.97 -0.36 -0.91; Zn 41: -2.12 2.66 1.03; O 79: -1.50 -3.13 0.85; O 149: 1.51 -0.87 -3.23; O 139: -1.01 -2.94 -2.17; Zn 49: 0.69 1.02 -3.60; O 122: 1.97 -3.18 0.92; Zn 40: -0.30 3.49 -1.81; Ga 13: -2.38 4.51 2.50", "about_this_form": ["Its H is bonded as at charge +1, and metals nearby trap the two further electrons. Except in Ga-rich films with no In, such forms nearly always lie over their site's form at +1 in HSE06, even with the Fermi level at the conduction edge."], "atoms": [{"line": "O 1s of atom 143", "is": "a hydroxyl's O", "neighbours_(and_how_many_O_each_metal_has)": "Zn at 2.00 Å (4 O), Zn at 2.06 Å (4 O), Zn at 2.08 Å (4 O); H at 0.970 Å", "from_the_defect_Å": 0.97, "in_the_perfect_film": "Ga at 1.92 Å (4 O), Zn at 1.95 Å (4 O), Zn at 2.02 Å (4 O), Zn at 2.08 Å (4 O)", "moved_from_there_Å": 0.28, "initial-state_shift_in_r²SCAN_eV": 0.92, "of_which_the_change_from_the_perfect_film_eV": 0.76, "shift_with_the_hole_eV": {"r²SCAN": 1.56, "LAK": 1.68, "HSE06": 1.57}}, {"line": "Zn 2p of atom 41", "is": "a metal with a share of the trapped electrons", "neighbours": "O at 1.98, 2.04 and 2.05 Å; nearest metal Ga at 2.38 Å", "from_the_defect_Å": 3.55, "in_the_perfect_film": "O at 1.96, 1.98, 2.01 and 2.12 Å; nearest metal Zn at 3.06 Å", "moved_from_there_Å": 0.4, "s_electrons_gained_in_r²SCAN": 0.15, "initial-state_shift_in_r²SCAN_eV": 0.22, "of_which_the_change_from_the_perfect_film_eV": -0.18, "shift_with_the_hole_eV": {"r²SCAN": -0.43, "LAK": -0.48, "HSE06": -0.56}}, {"line": "Ga 2p of atom 13", "is": "a metal with a share of the trapped electrons", "neighbours": "O at 1.89, 1.91 and 1.96 Å; nearest metal Zn at 2.38 Å", "from_the_defect_Å": 5.68, "in_the_perfect_film": "O at 1.83, 1.83, 1.87 and 1.89 Å; nearest metal Ga at 2.94 Å", "moved_from_there_Å": 0.87, "s_electrons_gained_in_r²SCAN": 0.1, "initial-state_shift_in_r²SCAN_eV": -0.6, "of_which_the_change_from_the_perfect_film_eV": -0.86, "shift_with_the_hole_eV": {"r²SCAN": -0.98, "LAK": -1.04, "HSE06": -1.06}}], "other_atoms_within_4_Å": {"columns": "the atom (and its neighbours), its distance from the defect in Å, its initial-state shift in r²SCAN, and the change in that from the perfect film, in eV", "rows": ["O 100 (GaZn3) 2.29 -0.37 -0.29", "Zn 52 (4 O) 2.36 -0.20 0.17", "Ga 19 (4 O) 2.47 -0.05 0.11", "Zn 71 (4 O) 2.49 -0.09 0.12", "Zn 26 (4 O) 2.51 0.05 -0.16", "O 87 (GaZn2) 2.70 -0.34 0.17", "O 135 (Ga2Zn) 2.76 -0.04 -0.09", "O 111 (Ga2Zn) 2.88 -0.16 -0.38", "O 113 (GaZn3) 2.93 -0.45 -0.01", "O 98 (GaZn3) 2.99 0.04 -0.42", "Ga 2 (4 O) 3.00 -0.23 -0.14", "Zn 24 (5 O) 3.07 -0.52 -0.12", "O 108 (GaZn2) 3.13 -0.43 -0.09", "O 79 (Zn4) 3.57 -0.31 -0.10", "O 149 (Zn4) 3.67 -0.09 -0.01", "O 139 (Zn4) 3.80 -0.43 0.01", "Zn 49 (5 O) 3.81 -0.17 0.12", "O 122 (Zn4) 3.86 0.10 -0.01", "Zn 40 (4 O) 3.94 0.44 0.52"]}, "initial-state_shifts_in_r²SCAN_of_the_cell's_83_O_other_than_a_hydroxyl's": {"mean_change_from_the_perfect_film_of_the_11_within_4_Å_eV": -0.11, "greatest_eV": {"here": 0.86, "at_the_same_sites_in_the_perfect_film": 1.04}, "number_over_+0.8_eV": {"here": 1, "at_the_same_sites_in_the_perfect_film": 3}}, "rough_addition_to_the_shifts_beside_the_defect_if_it_were_alone,_with_no_background_or_free_carriers,_as_a_point_charge_in_the_film's_calculated_static_permittivity_eV": -0.26, "mean_seconds_for_one_hole_on_16_vCPUs,_with_the_last_two_starting_from_r²SCAN's_orbitals": {"the start in PBEsol": 214, "r²SCAN": 297, "LAK": 319, "HSE06": 2325}, "run_times": ["r²SCAN ground state, with core levels and field gradients, in VASP, 2 runs (156 to 157 atoms): 359 to 458 s each on 16 vCPUs (AMD EPYC).", "single points with a core hole in r²SCAN, then LAK, then HSE06, in VASP, 3 runs (157 atoms): 2,090 to 3,968 s each on 16 vCPUs (AMD EPYC).", "LAK ground state, with core levels and field gradients, in VASP (157 atoms): 464 s on 16 vCPUs (Intel Xeon).", "HSE06 ground state, with core levels and field gradients, in VASP (157 atoms): 2,160 s on 16 vCPUs (AMD EPYC)."]}